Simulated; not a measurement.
{"formula": "GaAl3N4", "space_group": "Cm", "property": "point defect", "of": {"defect": "N on Al's site", "site": ["Al", "2a", 0.4992, 0, 0.4999]}, "method": {"name": "r²SCAN supercell at one k-point, searched from several starting structures in PBEsol, corrected for its size, and set against HSE06's band edges", "program": "VASP 6.6.1, with our DFT code for the band edges and the permittivity, and pydefect 0.10.1 for the correction", "known_error": "This sort of defect wasn't checked systematically, but donors' levels deeper than 0.1 eV were 0.4 eV from measured ones on average, and anion vacancies' 0.6 eV; formation energies were 0.5 eV off for Schottky and Frenkel pairs, nearly all in halides, and a like calculation of neutral oxygen vacancies was 0.8 eV off."}, "notes": ["N₂ is taken as no richer than at 1000 K and 1 bar, and all else is at 0 K.", "The remaining notes are on the crystal's structure and ground state.", "The gap in r²SCAN is typically 20 to 30% too narrow, by our tests."], "caution": "Some of these results are doubtful; see the notes after them.", "values": {"host_band_gap_eV": 4.89, "stable_charges": [2, 1, 0, -1, -2, -3], "further_charges_may_be_stable": true, "transition_levels": [{"charges": "+2/+1", "above_valence_band_eV": 1.05, "below_conduction_band_eV": 3.84}, {"charges": "+1/0", "above_valence_band_eV": 2.27, "below_conduction_band_eV": 2.62}, {"charges": "0/-1", "above_valence_band_eV": 2.69, "below_conduction_band_eV": 2.2}, {"charges": "-1/-2", "above_valence_band_eV": 3.48, "below_conduction_band_eV": 1.41}, {"charges": "-2/-3", "above_valence_band_eV": 3.96, "below_conduction_band_eV": 0.93}], "formation_energy_with_fermi_level_at_valence_band_top_eV": {"+2": 5.8, "+1": 6.86, "0": 9.13, "-1": 11.82, "-2": 15.3, "-3": 19.26, "-4": 24.57}, "formation_energy_with_fermi_level_in_mid_gap_eV": 9.13, "growth_for_these_energies": {"favours_the_defect": "most", "chemical_potentials_from_elements_at_0_K_eV": {"N": -1.03, "Al": -2.23}, "in_equilibrium_with": ["N₂ gas at 1000 K and 1 bar", "solid GaN from the Materials Project"]}, "opposite_growth": {"chemical_potentials_from_elements_at_0_K_eV": {"N": -1.31, "Al": -1.96}, "in_equilibrium_with": ["elemental Ga", "solid AlN from the Materials Project"], "adds_to_formation_energy_eV": 0.55}, "unpaired_electrons": {"+2": 0, "+1": 1, "0": 0, "-1": 1, "-2": 0, "-3": 1}, "capture_of_a_carrier": {"charge_before": 1, "captures": "electron", "zero_phonon_line_eV": 2.62, "relaxation_energy_eV": 0.82, "mean_phonon_energy_meV": 63, "huang_rhys_factor": 13.1, "classical_barrier_to_nonradiative_capture_eV": 0.97, "emission_peak_if_radiative_eV": 1.79, "emission_width_at_300_K_eV": 0.59}}, "structure": {"cell": {"a": 11.437, "b": 3.125, "c": 5.41, "beta": 118.23}, "sites": [["Ga", "2a", 0, 0, 0], ["Al", "2a", 0.2479, 0, 0.5825], ["Al", "2a", 0.4992, 0, 0.4999], ["Al", "2a", 0.7503, 0, 0.0836], ["N", "2a", 0.1937, 0, 0.1936], ["N", "2a", 0.4357, 0, 0.7633], ["N", "2a", 0.6886, 0, 0.6899], ["N", "2a", 0.9389, 0, 0.2791]], "relaxed_in": "r²SCAN", "starting_structure": "an ordered model of a disordered alloy, made by putting other elements into a structure from the Materials Project or the Crystallography Open Database and relaxing it with the learned potential PET-OMat"}, "ground_state": {"method": "r²SCAN", "program": "our DFT code", "energy_above_hull_meV_per_atom": 5, "magnetic_order": "none"}, "notes_on_the_results": {"notes": ["Charges from +2 to −4 were calculated, in a supercell of 64 atoms whose images lie 9.7 Å apart. There, at one mean-value k-point, away from Γ, VASP relaxed 29 defect structures with PBEsol, and then, with r²SCAN, the best at each charge that the defect held. A relaxation stops, often at its first step in the second functional, once it is predicted to gain under 4 meV more in the first or 8 meV in the second, and that gain is counted. One that runs out of steps may have up to 50 meV left. The size correction (after Kumagai and Oba) uses a static permittivity of 8.1 to 9.4 by axis. Of three sites it is on the one that is lowest at a charge of +2, by 0.21 and 0.24 eV in PBEsol. Its other charges were started only there, and on another site its levels may differ.", "Aligned by the mean electrostatic potential, HSE06's valence-band top lies 0.64 eV below r²SCAN's, and its conduction-band bottom 0.14 eV above r²SCAN's, whose gap is 4.12 eV with the supercell's settings. Unless it is said below, a deep level stays put while those edges move, so its depth changes by that edge's shift.", "At a charge of +2, it has 4 N at 1.54 to 1.59 Å, where Al had 4 N at 1.88 to 1.91 Å. At a charge of +1, with one unpaired electron and 78% of the atoms' spin on two N, it has 3 N at 1.50 Å, where Al had 4 N at 1.88 to 1.91 Å, and lies 0.3 Å off the site. At a charge of 0, it has 3 N at 1.53 to 1.57 Å, where Al had 4 N at 1.88 to 1.91 Å. At a charge of −1, with one unpaired electron and 72% of the atoms' spin on one N, it has 2 N at 1.49 Å, where Al had 4 N at 1.88 to 1.91 Å, and lies 0.5 Å off the site. At a charge of −2, it has 1 N at 1.29 Å, where Al had 4 N at 1.88 to 1.91 Å, and lies 1.7 Å off the site.", "At a charge of −4 it or the atoms near it can rearrange, but the best such structure that was found misses being stable by 0.42 eV where it comes nearest: it has 1 N at 1.60 Å and 2 Al at 1.93 Å, where Al had 4 N at 1.88 to 1.91 Å, and lies 1.4 Å off the site.", "These energies put the crystal 5 meV per atom above its competing phases of other formulas, which is within the functional's error, so it is taken as level with them, which narrows the chemical potentials' range or fixes them.", "At a charge of +1 the defect can capture an electron from the conduction-band bottom, which frees 2.62 eV. The atoms then move, by 2.1 amu^½ Å in mass-weighted distance, and give 0.82 eV to phonons, so the emission peaks at 1.79 eV. Of that relaxation, 0.23 eV is the correction for the cell's size, mostly for the ions' polarisation beyond it. The motion and its forces are only those within the cell. By the forces that set off that motion, the phonons' mean energy is 63 meV, and so the Huang–Rhys factor is 13. That makes the band 0.54 eV wide at half its height in the cold, and 0.59 eV at 300 K. The two states' parabolas cross 0.97 eV up, which is the classical barrier to capture without light. Any error in HSE06's gap passes into these energies. Stiff modes rule the phonons' mean energy, so the Huang–Rhys factor is a lower bound. In our tests in GaN, this method's emission peaks were 0.15 to 0.9 eV too low.", "A separate search, for the crystal's doping limits, found this defect lower, with a formation energy at the valence-band top of 18.91 eV at a charge of −3, though perhaps on another site. So a stable charge or a level may be missing or wrong here.", "The size correction reaches 4.3 eV, so the energy at a charge of −3 and −4 is less sure. Its structure at a charge of −3 isn't described here, and may differ by bonds that are broken or made. Only the nearest neighbours are listed, so longer bonds may be left out. HSE06 often makes so wide a gap too narrow, by a few tenths of an eV or, in the widest, by over 2 eV, so levels may lie further from one edge or both than is given, and one just inside the true gap may be missed. The edges' error also passes into the formation energies of charged states, and of those with a shallow or localised carrier.", "Another form of this crystal is 3 meV per atom lower, so this one may be unstable to a distortion that this supercell can't hold."]}, "run_times": {"this_property": ["Our DFT code, r²SCAN single point (8 atoms, 120 k-points): 4 s on 4 vCPUs (Intel Xeon 6975P-C).", "Our DFT code, HSE06 single point (8 atoms, 72 k-points): 10 s on 16 vCPUs (AMD EPYC).", "Our DFT code, r²SCAN single point with band energies (8 atoms, 243 k-points, bands at 4 k-points): 7 s on 4 vCPUs (AMD EPYC 9R45).", "Our DFT code, r²SCAN DFPT Γ-point phonons, permittivity and Born charges with their ground state (8 atoms, 120 k-points, further k-points of its own for the field's response): 43 s on 4 vCPUs (Intel Xeon Platinum 8488C).", "pydefect, finite-size charge corrections, 30 runs: 2 s each on 4 vCPUs, summing to 60 s.", "Its runs, timed or not, include those on the perfect crystal, and any on an element, but not those behind its hull of competing phases."]}}